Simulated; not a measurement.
{"series": "Guests put into the same voids of amorphous Ni₅₀Zr₅₀, in which only the guest changes", "guest": "Sn", "host": "amorphous Ni₅₀Zr₅₀", "what": "One extra Sn atom, put in turn into each cell's roomiest void and the roomiest that lies 4.5 Å or more from that, and the lowest way that was found out of the place in which it comes to rest. That can be the site of a host atom, which it has pushed away. These are single hops, often uphill or with neighbours moving too, and not a path across the film.", "method": "Plane-wave PAW DFT in our DFT code, in neutral cells at the host's own lattice, with a Gaussian smearing of 0.1 eV and no vibrational terms. r²SCAN relaxed the atoms to about 0.025 eV/Å, and ran climbing-image elastic bands to 0.06, at the one k-point (¼, ¼, ¼) and without the program's default test that a top has only one unstable direction. Its energies are single points with a search for lower electronic states, on a shifted 2×2×2 mesh, with a smooth cutoff centred on 510 eV, and are extrapolated to no smearing. PBEsol and RPBE have the same structures, scaled to the host's volume in that functional, with no relaxation or search of their own, so a very low barrier can come out negative. They start from r²SCAN's state, or for a foreign guest from V to Ni afresh, with a moment on it.", "search": "The learned potential PET-MAD-S 1.6 let the guest fall, up to six times, to any lower state that it found within 2 Å or behind a barrier under 0.3 eV. It then pulled it in up to 16 directions until it rested in a well 2 Å or more away, and relaxed up to six of those paths. r²SCAN ran up to four of the lowest. From r²SCAN's start, another learned potential then made bands to up to 32 points around the guest, and r²SCAN ran up to three of the lowest. Where r²SCAN met a lower start, both searches proposed again from there, for up to six rounds in all. r²SCAN's lowest band from the last start that moves the guest 1.8 Å or more is given, with any that ends in a well preferred.", "definitions": "The solution energy is the cell's with the guest, less the host's and that of an atom of the guest's element. Where the host relaxed to a lower state once the guest was taken out, that state is the reference (host_settled_by_eV). The barrier is the path's top over its start, and the top over the element is the sum of those two. Any settling of the glass along the path counts in its top and end. An element's reference is its crystal, relaxed in each functional: white (β) Sn. A rate is (kT/h) exp(−barrier/kT), with that prefactor assumed, for a guest that is already at the start. It ignores the hop back, and so is no rate of diffusion. Neighbours lie within 0.45 Å of the sum of the two covalent radii. Charges and volumes are Bader's, and are null where the program warned of unstable basins at or beside the guest, and for Be, whose charges proved erratic. Moments are Hirshfeld's, and in a host that is otherwise no magnet a small one on the cell alone may be an artefact. atoms_near lists those within 3.6 Å of the guest, by their x, y and z from it in Å. band is at the one k-point, and gives each image's distance of the guest from its start in Å, and its energy in eV. Of the other bands, an unfinished one was usually stopped as too high, so its top is no saddle, and one to no well ends under 0.05 eV below its top. band's_warnings are the program's own codes. estimated_change_at_a_relaxed_volume_eV comes from the pressures and the bulk modulus, and isn't included in any value.", "lab_check": "This missed its check. In 16 scored cases in glasses of metals alone, the main method's mean barrier was on average 48% from the measured activation energy of diffusion (Hahn et al., 1987; Dörner and Mehrer, 1991; Sharma et al., 1994; Faupel et al., 2003; Rigoni et al., 2024), and too low in all, where our mark was 20%. So these single hops' barriers and rates shouldn't be taken for those of long-range diffusion. Changes between guests in one glass were off by a mean of 0.18 eV, or 65% of their measured size, and 8 of the 8 over 0.3 eV had the right sign. Ag's mean barrier in CuZr was 32% over a doubtful measurement that we had set aside beforehand. No solution energy was checked.", "known_errors": "Sites differ, so in nitrides and carbides a case's mean solution energy has a standard error of about 0.24 eV (34% of its typical size), and its mean barrier one of 0.23 eV (18%). In other hosts those are 0.16 eV (26%) and 0.18 eV (16%). A missed path leaves a barrier too high, and a missed site leaves a solution energy too high and usually its barrier too low. A settling of the glass that no run exposed counts as binding, and leaves a solution energy too low. The later rounds of the search lowered the first round's top by over 0.1 eV in 161 of 791 voids. In 5% of hops the motion across the top is chiefly the host's, so the barrier of the guest's own step may differ. In 15 cases, a search twice as hard from another seed moved 90 solution energies by a mean of 0.24 eV (31% of their mean size): 22 down and 14 up by over 0.1 eV, and at worst by 2.0. It moved 88 barriers by a mean of 0.29 eV (22% of their mean size): 22 down and 24 up by over 0.1 eV, and at worst by 2.5. It moved those 15 cases' mean barriers by a mean of 0.16 eV (12% of their mean size). Going from the one k-point to the mesh moved 1309 barriers of voids and vacancies by a mean of 0.05 eV (5% of their mean size), and a 3×3×3 mesh then moved 16 voids' barriers by a mean of 0.02 eV (1% of their mean size). VASP's r²SCAN, on the same structures, differed from 23 barriers by a mean of 0.005 eV (0.5% of their mean size). The test of a top's order left 13 voids' barriers unchanged, 12 of them in metallic glasses. Three more, in trial cells of nitrides, gave no comparison, as the repeat found a lower start. No larger cell was tried.", "the_host": {"cells": "3 periodic cells with no surface, chosen from four or five for a low energy and no strong Bragg peak, though so small a cell can be partly ordered or demixed. Learned potentials quenched them from the melt (NEP89, under 1 GPa, at about 1, 20 and 30 K/ps). The learned PET-MAD-S 1.6 annealed each briefly and kept whichever of 380 or more local disturbances, swaps of unlike atoms among them, lowered it, and r²SCAN relaxed it to about zero stress. Such a glass can still settle further, and a deposited film can be more porous, less pure or crystalline.", "atoms_in_a_cell": {"Ni": 50, "Zr": 50}, "in_r²SCAN_without_spin": {"density_g_cm3": 7.52, "one_cell's_rough_bulk_modulus_GPa": 140, "states_at_the_Fermi_level_per_eV_and_atom": 0.84, "mean_Bader_charges_e": {"Ni": -1.28, "Zr": 1.28}}}, "over_the_voids": {"solution_energy_eV": {"count": 6, "mean": {"r²SCAN": -0.48, "PBEsol": -0.38, "RPBE": -0.24}, "r²SCAN's_range": [-0.9, 0.0], "r²SCAN's_standard_error": 0.17, "methods'_agreement_beyond_0.05_eV": {"on_each_member's_sign": {"agree": 3, "disagree": 0, "too_close_to_tell": 3}, "on_each_pair's_order": {"agree": 13, "disagree": 0, "too_close_to_tell": 2}}}, "barrier_eV": {"count": 6, "mean": {"PBEsol": 1.06, "RPBE": 0.96}, "r²SCAN's_range": [0.71, 1.39], "r²SCAN's_standard_error": 0.13, "methods'_agreement_beyond_0.05_eV": {"on_each_member's_sign": {"agree": 6, "disagree": 0}, "on_each_pair's_order": {"agree": 11, "disagree": 0, "too_close_to_tell": 4}}}, "top_over_the_element_eV": {"count": 6, "mean": {"r²SCAN": 0.62, "PBEsol": 0.68, "RPBE": 0.73}, "r²SCAN's_range": [0.15], "r²SCAN's_standard_error": 0.13, "methods'_agreement_beyond_0.05_eV": {"on_each_member's_sign": {"agree": 6, "disagree": 0}, "on_each_pair's_order": {"agree": 13, "disagree": 1, "too_close_to_tell": 1}}}}, "voids": [{"cell": 1, "solution_energy_eV": {"r²SCAN": -0.9, "PBEsol": -0.76, "RPBE": -0.63}, "barrier_eV": {"PBEsol": 1.21, "RPBE": 1.21}, "top_over_the_element_eV": {"r²SCAN": 0.46, "PBEsol": 0.45, "RPBE": 0.58}, "end_over_start_eV": {"r²SCAN": 1.02, "PBEsol": 0.96, "RPBE": 0.98}, "log10_of_the_hop's_rate_per_s": {"100 °C": {"r²SCAN": -5.5, "PBEsol": -3.5, "RPBE": -3.5, "spread": 2.0}, "400 °C": {"r²SCAN": 3.0, "PBEsol": 4.1, "RPBE": 4.1, "spread": 1.1}}, "in_r²SCAN": {"start's_distance_from_the_void_Å": 1.2, "at_the_start": {"neighbours": {"Ni": {"count": 5, "shortest_Å": 2.55, "mean_Å": 2.66}, "Zr": {"count": 7, "shortest_Å": 2.92, "mean_Å": 3.2}}, "charge_e": -0.33, "volume_Å³": 21.6, "moment_μB": 0.0, "atoms_near": "Ni -0.17 -2.50 -0.48; Ni 2.33 0.35 -1.13; Ni -2.65 0.43 0.12; Ni -1.44 1.61 -1.60; Ni -0.05 0.32 2.74; Zr 2.32 0.48 1.70; Zr -1.88 -1.21 -1.98; Zr -1.40 2.24 1.58; Zr 0.28 -2.46 2.04; Zr 0.58 3.16 -0.87; Ni -2.75 -2.00 0.38; Zr 1.67 -1.87 -2.34; Zr 0.53 0.90 -3.28; Ni 1.11 2.89 1.83"}, "host_atoms_displaced_over_1_Å_at_the_start": {"Ni": 2, "Zr": 1}, "rise_in_the_cell's_pressure_on_insertion_GPa": 1.78, "estimated_change_at_a_relaxed_volume_eV": {"solution_energy": -0.11, "barrier": -0.04}, "at_the_top": {"neighbours": {"Ni": {"count": 7, "shortest_Å": 2.65, "mean_Å": 2.74}, "Zr": {"count": 6, "shortest_Å": 2.97, "mean_Å": 3.17}}, "charge_e": -0.33, "volume_Å³": 21.4, "moment_μB": 0.0}, "moving_most_across_the_top": "Ni, 2.7 Å from the guest", "at_the_end": {"neighbours": {"Ni": {"count": 7, "shortest_Å": 2.53, "mean_Å": 2.72}, "Zr": {"count": 6, "shortest_Å": 2.9, "mean_Å": 3.08}}, "charge_e": -0.45, "volume_Å³": 21.0, "moment_μB": 0.0}, "jump_Å": 2.55, "neighbours_left_behind": 5, "other_atoms_that_moved_over_1_Å": ["Zr 2.1", "Ni 1.9", "Ni 1.8", "Ni 1.3", "Zr 1.1"], "band": [[0.0, 0.0], [0.6, 0.23], [0.6, 0.66], [1.2, 1.07], [1.6, 1.15], [1.9, 0.83], [2.1, 0.96], [2.2, 1.15], [2.3, 1.36], [2.5, 1.15], [2.5, 1.03]], "other_bands'_tops_eV": ["1.60", "1.60", "1.92 (unfinished)", "1.92 (unfinished)", "2.16 (unfinished)"], "moved_with_spin": false, "rise_in_the_cell's_pressure_from_start_to_top_GPa": 0.28}}, {"cell": 1, "doubts": ["Some of these results are doubtful; see the notes after them."], "solution_energy_eV": {"r²SCAN": -0.05, "PBEsol": 0.06, "RPBE": 0.16}, "barrier_eV": {"r²SCAN": 0.71, "PBEsol": 0.64, "RPBE": 0.54}, "top_over_the_element_eV": {"r²SCAN": 0.66, "PBEsol": 0.7, "RPBE": 0.71}, "end_over_start_eV": {"r²SCAN": 0.8, "PBEsol": 0.75, "RPBE": 0.68}, "log10_of_the_hop's_rate_per_s": {"100 °C": {"r²SCAN": 3.2, "PBEsol": 4.2, "RPBE": 5.5, "spread": 2.3}, "400 °C": {"r²SCAN": 7.8, "PBEsol": 8.3, "RPBE": 9.1, "spread": 1.3}}, "in_r²SCAN": {"start's_distance_from_the_void_Å": 1.4, "at_the_start": {"neighbours": {"Ni": {"count": 5, "shortest_Å": 2.6, "mean_Å": 2.68}, "Zr": {"count": 7, "shortest_Å": 2.84, "mean_Å": 3.11}}, "charge_e": -0.56, "volume_Å³": 22.3, "moment_μB": 0.0, "atoms_near": "Ni 1.68 1.94 0.41; Ni -0.01 -1.74 -1.95; Ni 0.72 0.68 2.45; Ni 1.65 -2.17 -0.17; Ni -2.20 1.63 -0.65; Zr -2.65 -0.60 0.82; Zr 2.34 0.06 -1.74; Zr 0.23 -2.01 2.23; Zr 0.13 2.61 -1.58; Zr -1.32 0.58 -2.89; Zr -0.68 2.77 1.53; Zr 3.08 -0.32 1.61"}, "host_atoms_displaced_over_1_Å_at_the_start": {"Zr": 1}, "rise_in_the_cell's_pressure_on_insertion_GPa": 2.21, "estimated_change_at_a_relaxed_volume_eV": {"solution_energy": -0.18, "barrier": 0.0}, "at_the_top": {"neighbours": {"Ni": {"count": 4, "shortest_Å": 2.42, "mean_Å": 2.67}, "Zr": {"count": 7, "shortest_Å": 2.79, "mean_Å": 3.0}}, "charge_e": -0.95, "volume_Å³": 23.8, "moment_μB": 0.0, "atoms_near": "Ni 0.62 1.95 -1.30; Ni -0.26 1.96 1.62; Ni 1.97 1.49 1.00; Zr -0.43 -2.67 0.69; Zr 2.69 -0.90 0.06; Zr -2.33 -0.96 -1.46; Zr -2.23 0.03 1.99; Zr -1.96 2.23 -0.37; Ni 0.63 -2.41 -1.74; Zr 1.16 -0.26 -3.02; Zr 0.59 -0.38 3.19"}, "moving_most_across_the_top": "Ni, 2.4 Å from the guest", "at_the_end": {"neighbours": {"Ni": {"count": 3, "shortest_Å": 2.43, "mean_Å": 2.52}, "Zr": {"count": 7, "shortest_Å": 2.8, "mean_Å": 3.04}}, "charge_e": -0.87, "volume_Å³": 24.1, "moment_μB": 0.0}, "jump_Å": 2.42, "neighbours_left_behind": 5, "other_atoms_that_moved_over_1_Å": ["Ni 2.1", "Zr 1.7", "Zr 1.3", "Zr 1.3"], "band": [[0.0, 0.0], [0.1, 0.04], [0.6, 0.37], [1.3, 0.46], [1.6, 0.55], [1.8, 0.55], [1.6, 0.14], [1.7, 0.47], [2.0, 0.71], [2.2, 0.67], [2.4, 0.62]], "other_bands'_tops_eV": ["0.71", "1.19", "0.90 (to no well)", "1.25 (unfinished)", "1.37 (unfinished)"], "moved_with_spin": false, "rise_in_the_cell's_pressure_from_start_to_top_GPa": 0.03}, "notes_on_the_results": {"doubts": ["The end lies under 0.05 eV below the top, on the band or in the single points, so the guest may fall straight back."]}}, {"cell": 2, "took_the_site_of_a_host_atom": "Ni", "solution_energy_eV": {"r²SCAN": -0.77, "PBEsol": -0.68, "RPBE": -0.5}, "barrier_eV": {"r²SCAN": 1.39, "PBEsol": 1.52, "RPBE": 1.3}, "top_over_the_element_eV": {"r²SCAN": 0.62, "PBEsol": 0.84, "RPBE": 0.79}, "end_over_start_eV": {"r²SCAN": 0.94, "PBEsol": 1.05, "RPBE": 0.9}, "log10_of_the_hop's_rate_per_s": {"100 °C": {"r²SCAN": -5.9, "PBEsol": -7.7, "RPBE": -4.6, "spread": 3.1}, "400 °C": {"r²SCAN": 2.8, "PBEsol": 1.8, "RPBE": 3.4, "spread": 1.6}}, "in_r²SCAN": {"start's_distance_from_the_void_Å": 1.7, "at_the_start": {"neighbours": {"Ni": {"count": 4, "shortest_Å": 2.51, "mean_Å": 2.72}, "Zr": {"count": 8, "shortest_Å": 2.88, "mean_Å": 3.09}}, "charge_e": -0.74, "volume_Å³": 23.3, "moment_μB": 0.0}, "host_atoms_displaced_over_1_Å_at_the_start": {"Ni": 1}, "rise_in_the_cell's_pressure_on_insertion_GPa": 1.79, "estimated_change_at_a_relaxed_volume_eV": {"solution_energy": -0.11, "barrier": -0.09}, "at_the_top": {"neighbours": {"Ni": {"count": 4, "shortest_Å": 2.41, "mean_Å": 2.63}, "Zr": {"count": 7, "shortest_Å": 2.79, "mean_Å": 3.1}}, "charge_e": -0.83, "volume_Å³": 23.6, "moment_μB": 0.0, "atoms_near": "Ni -1.05 -2.17 0.13; Ni 1.76 -0.61 1.76; Ni 2.55 0.46 -0.36; Zr -2.20 1.69 -0.26; Zr 1.57 -2.06 -1.29; Zr 0.88 2.28 1.58; Ni -2.41 -0.23 1.67; Zr 0.62 2.33 -1.78; Zr -0.35 -0.40 3.20; Zr -1.31 -0.09 -2.99; Zr 0.70 -3.08 1.67"}, "moving_most_across_the_top": "Ni, 2.4 Å from the guest", "at_the_end": {"neighbours": {"Ni": {"count": 4, "shortest_Å": 2.5, "mean_Å": 2.65}, "Zr": {"count": 8, "shortest_Å": 2.84, "mean_Å": 3.11}}, "charge_e": -0.79, "volume_Å³": 23.5, "moment_μB": 0.0}, "jump_Å": 2.46, "neighbours_left_behind": 5, "other_atoms_that_moved_over_1_Å": ["Zr 1.6", "Ni 1.5", "Ni 1.2", "Ni 1.2", "Ni 1.2", "Zr 1.1", "Ni 1.0"], "band": [[0.0, 0.0], [0.3, 0.18], [0.7, 0.65], [0.9, 0.68], [1.2, 0.79], [1.4, 0.98], [1.8, 1.18], [2.0, 1.3], [2.3, 1.04], [2.4, 0.95], [2.5, 0.77]], "other_bands'_tops_eV": ["1.68 (to no well)", "1.98 (to no well)", "1.92 (unfinished)", "2.92 (unfinished)", "1.68 (unfinished)"], "moved_with_spin": false, "rise_in_the_cell's_pressure_from_start_to_top_GPa": 0.58}}, {"cell": 2, "solution_energy_eV": {"r²SCAN": 0.0, "PBEsol": 0.12, "RPBE": 0.21}, "barrier_eV": {"r²SCAN": 0.72, "PBEsol": 0.64, "RPBE": 0.57}, "top_over_the_element_eV": {"r²SCAN": 0.72, "PBEsol": 0.76, "RPBE": 0.77}, "end_over_start_eV": {"r²SCAN": 0.25, "PBEsol": 0.28, "RPBE": 0.24}, "log10_of_the_hop's_rate_per_s": {"100 °C": {"r²SCAN": 3.2, "PBEsol": 4.3, "RPBE": 5.3, "spread": 2.1}, "400 °C": {"r²SCAN": 7.8, "PBEsol": 8.4, "RPBE": 8.9, "spread": 1.1}}, "in_r²SCAN": {"start's_distance_from_the_void_Å": 0.9, "at_the_start": {"neighbours": {"Ni": {"count": 4, "shortest_Å": 2.53, "mean_Å": 2.69}, "Zr": {"count": 8, "shortest_Å": 2.82, "mean_Å": 3.07}}, "charge_e": -0.91, "volume_Å³": 23.6, "moment_μB": 0.0, "atoms_near": "Ni -2.28 -1.06 0.22; Ni -1.48 -0.25 -2.18; Ni 0.90 -0.45 2.55; Zr 0.14 2.48 -1.33; Ni 2.43 1.29 -0.71; Zr 2.52 -1.27 0.37; Zr -0.17 -2.41 -1.76; Zr -1.81 0.65 2.29; Zr -0.54 -2.39 1.74; Zr 1.44 2.10 1.74; Zr 1.66 0.09 -2.84; Zr -3.02 1.53 -0.95"}, "host_atoms_displaced_over_1_Å_at_the_start": {"Ni": 2, "Zr": 1}, "rise_in_the_cell's_pressure_on_insertion_GPa": 2.07, "estimated_change_at_a_relaxed_volume_eV": {"solution_energy": -0.15, "barrier": -0.01}, "at_the_top": {"neighbours": {"Ni": {"count": 2, "shortest_Å": 2.49, "mean_Å": 2.51}, "Zr": {"count": 7, "shortest_Å": 2.73, "mean_Å": 3.04}}, "charge_e": -0.92, "volume_Å³": 25.3, "moment_μB": 0.0, "atoms_near": "Ni -1.68 1.83 -0.16; Ni -0.34 0.85 -2.36; Zr 0.77 -1.70 2.00; Zr 1.20 -1.40 -2.14; Zr -0.41 1.69 2.33; Zr 0.82 2.69 -0.84; Zr -2.16 -1.95 -0.73; Ni 2.07 0.59 2.44; Zr 3.38 0.07 0.18; Ni -2.83 0.43 -1.92; Ni -1.79 -0.79 2.88; Zr -3.28 0.42 1.13"}, "moving_most_across_the_top": "the guest", "at_the_end": {"neighbours": {"Ni": {"count": 3, "shortest_Å": 2.5, "mean_Å": 2.61}, "Zr": {"count": 7, "shortest_Å": 2.87, "mean_Å": 2.99}}, "charge_e": -0.85, "volume_Å³": 23.9, "moment_μB": 0.0}, "jump_Å": 2.29, "neighbours_left_behind": 5, "other_atoms_that_moved_over_1_Å": ["Ni 2.7", "Zr 1.4", "Ni 1.4", "Ni 1.2"], "band": [[0.0, 0.0], [0.0, 0.09], [0.2, 0.35], [0.3, 0.6], [0.4, 0.54], [0.5, 0.42], [1.0, 0.55], [1.7, 0.76], [2.2, 0.58], [2.2, 0.39], [2.3, 0.23]], "other_bands'_tops_eV": ["0.76", "1.18", "0.91 (unfinished)", "1.16 (unfinished)", "1.16 (unfinished)"], "moved_with_spin": false, "rise_in_the_cell's_pressure_from_start_to_top_GPa": 0.07}}, {"cell": 3, "took_the_site_of_a_host_atom": "Ni", "barrier_eV": {"PBEsol": 1.25, "RPBE": 1.13}, "end_over_start_eV": {"PBEsol": 0.03, "RPBE": 0.04}, "log10_of_the_hop's_rate_per_s": {"100 °C": {"r²SCAN": -5.5, "PBEsol": -4.0, "RPBE": -2.4, "spread": 3.1}, "400 °C": {"r²SCAN": 2.9, "PBEsol": 3.8, "RPBE": 4.7, "spread": 1.8}}, "in_r²SCAN": {"start's_distance_from_the_void_Å": 2.0, "at_the_start": {"neighbours": {"Ni": {"count": 4, "shortest_Å": 2.63, "mean_Å": 2.75}, "Zr": {"count": 8, "shortest_Å": 2.95, "mean_Å": 3.08}}, "charge_e": -0.89, "volume_Å³": 24.7, "moment_μB": 0.0, "atoms_near": "Ni 2.29 0.84 -0.99; Ni -0.59 -2.45 -0.94; Ni -1.27 1.77 1.61; Zr -1.08 2.64 -0.73; Zr 1.52 2.06 1.48; Zr 1.02 -2.49 1.25; Ni -2.81 0.88 -0.36; Zr -2.46 -1.53 0.82; Zr -1.80 -0.54 -2.38; Zr 1.80 -1.62 -1.86; Zr -0.47 -0.04 3.18; Zr 0.71 1.75 -2.93"}, "host_atoms_displaced_over_1_Å_at_the_start": {"Ni": 3, "Zr": 1}, "rise_in_the_cell's_pressure_on_insertion_GPa": 2.0, "estimated_change_at_a_relaxed_volume_eV": {"solution_energy": -0.14, "barrier": -0.03}, "at_the_top": {"neighbours": {"Ni": {"count": 5, "shortest_Å": 2.61, "mean_Å": 2.79}, "Zr": {"count": 6, "shortest_Å": 2.95, "mean_Å": 3.05}}, "charge_e": -0.61, "volume_Å³": 23.7, "moment_μB": 0.0, "atoms_near": "Ni 0.91 0.61 -2.37; Ni -1.18 2.36 0.38; Ni 1.44 -1.67 1.70; Ni 1.13 1.64 2.05; Zr 1.40 2.54 -0.57; Zr -2.66 -1.21 -0.70; Ni -0.51 -2.08 -2.14; Zr -1.87 0.64 2.30; Zr -0.99 -2.39 1.62; Zr 1.53 -2.56 -0.70; Zr 3.09 0.08 0.71"}, "moving_most_across_the_top": "Ni, 2.6 Å from the guest", "at_the_end": {"neighbours": {"Ni": {"count": 4, "shortest_Å": 2.56, "mean_Å": 2.66}, "Zr": {"count": 7, "shortest_Å": 2.92, "mean_Å": 2.98}}, "charge_e": -0.89, "volume_Å³": 23.0, "moment_μB": 0.0}, "jump_Å": 2.43, "neighbours_left_behind": 6, "other_atoms_that_moved_over_1_Å": ["Ni 2.3", "Ni 2.0", "Zr 2.0", "Ni 1.8", "Ni 1.5", "Ni 1.3", "Zr 1.2", "Ni 1.1", "Zr 1.1", "Ni 1.1", "Ni 1.1"], "band": [[0.0, 0.0], [0.3, 0.34], [0.5, 0.39], [0.5, 0.16], [0.7, 0.73], [1.0, 1.29], [1.3, 1.14], [1.7, 1.35], [2.2, 0.97], [2.4, 0.63], [2.4, 0.31]], "other_bands'_tops_eV": ["1.65", "1.93 (unfinished)", "2.90 (unfinished)", "4.24 (unfinished)"], "moved_with_spin": false, "rise_in_the_cell's_pressure_from_start_to_top_GPa": 0.22}}, {"cell": 3, "took_the_site_of_a_host_atom": "Zr", "solution_energy_eV": {"r²SCAN": -0.9, "PBEsol": -0.87, "RPBE": -0.65}, "barrier_eV": {"r²SCAN": 1.05, "PBEsol": 1.13, "RPBE": 1.03}, "top_over_the_element_eV": {"r²SCAN": 0.15, "RPBE": 0.38}, "end_over_start_eV": {"r²SCAN": 0.89, "PBEsol": 0.99, "RPBE": 0.94}, "log10_of_the_hop's_rate_per_s": {"100 °C": {"r²SCAN": -1.3, "PBEsol": -2.3, "RPBE": -1.1, "spread": 1.2}, "400 °C": {"r²SCAN": 5.3, "PBEsol": 4.7, "RPBE": 5.4, "spread": 0.7}}, "in_r²SCAN": {"start's_distance_from_the_void_Å": 1.7, "at_the_start": {"neighbours": {"Ni": {"count": 4, "shortest_Å": 2.64, "mean_Å": 2.84}, "Zr": {"count": 8, "shortest_Å": 3.01, "mean_Å": 3.12}}, "charge_e": -0.74, "volume_Å³": 23.9, "moment_μB": 0.0, "atoms_near": "Ni -0.44 2.58 0.39; Ni 1.25 1.33 2.06; Ni -2.56 -0.56 -1.26; Zr -1.51 -2.45 0.87; Zr -1.13 1.51 -2.37; Zr 2.98 -0.54 0.36; Zr 0.50 -1.04 2.83; Ni 1.14 -2.74 0.76; Zr 1.81 0.43 -2.45; Ni 1.62 -2.20 -1.52; Zr -2.92 1.14 0.56; Zr -0.58 -1.69 -2.68; Ni -2.09 -0.27 2.57; Zr 2.31 2.41 -0.07"}, "host_atoms_displaced_over_1_Å_at_the_start": {"Ni": 2, "Zr": 3}, "rise_in_the_cell's_pressure_on_insertion_GPa": 1.99, "estimated_change_at_a_relaxed_volume_eV": {"solution_energy": -0.14, "barrier": -0.08}, "at_the_top": {"neighbours": {"Ni": {"count": 3, "shortest_Å": 2.62, "mean_Å": 2.79}, "Zr": {"count": 8, "shortest_Å": 2.99, "mean_Å": 3.07}}, "charge_e": -1.04, "volume_Å³": 25.8, "moment_μB": 0.0, "atoms_near": "Ni 1.54 -0.61 2.03; Ni -1.93 1.42 1.28; Zr -1.24 -0.38 -2.70; Zr 2.83 0.96 -0.21; Zr -0.65 -2.94 -0.30; Zr 0.36 2.42 -1.79; Zr 0.97 2.03 2.04; Ni -2.31 1.58 -1.19; Zr -3.01 -0.80 0.34; Zr -0.89 -0.12 3.00; Zr 1.67 -1.26 -2.45"}, "moving_most_across_the_top": "Ni, 2.7 Å from the guest", "at_the_end": {"neighbours": {"Ni": {"count": 3, "shortest_Å": 2.68, "mean_Å": 2.75}, "Zr": {"count": 8, "shortest_Å": 2.95, "mean_Å": 3.07}}, "charge_e": -1.08, "volume_Å³": 25.9, "moment_μB": 0.0}, "jump_Å": 2.17, "neighbours_left_behind": 6, "other_atoms_that_moved_over_1_Å": ["Ni 2.6", "Zr 1.9", "Ni 1.7", "Ni 1.1", "Zr 1.1", "Ni 1.1"], "band": [[0.0, 0.0], [0.1, 0.1], [0.1, 0.29], [0.4, 0.59], [0.8, 0.94], [1.1, 0.92], [1.3, 0.9], [1.4, 0.99], [1.8, 1.06], [2.0, 0.98], [2.2, 0.94]], "other_bands'_tops_eV": ["2.50", "2.41 (unfinished)", "2.68 (unfinished)"], "moved_with_spin": false, "rise_in_the_cell's_pressure_from_start_to_top_GPa": 0.5}}], "run_times": ["a search for paths on the learned potential PET-MAD-S 1.6 (101 atoms): 3,604 s on 16 vCPUs (AMD EPYC).", "r²SCAN relaxations and elastic bands in our DFT code, for a guest in a void, 13 runs (101 atoms): 37 to 125 s each on one H100.", "searches for saddles and their ends with a learned potential, and not DFT, 6 runs (101 atoms): 49 to 86 s each on one shared H100.", "searches for lower electronic states, and single points in r²SCAN, PBEsol and RPBE, in our DFT code, 6 runs (101 atoms): 110 to 126 s each on one H100.", "a search for paths on the learned potential PET-MAD-S 1.6 (101 atoms): 2,408 s on 4 vCPUs (AMD EPYC).", "r²SCAN relaxation of an element's crystal in our DFT code (2 atoms): 33 s on 8 vCPUs (AMD EPYC).", "PBEsol relaxation of an element's crystal in our DFT code (2 atoms): 26 s on 8 vCPUs (AMD EPYC).", "RPBE relaxation of an element's crystal in our DFT code (2 atoms): 28 s on 8 vCPUs (AMD EPYC).", "searches for lower electronic states, and single points in r²SCAN, PBEsol and RPBE, in our DFT code, 3 runs (100 atoms): 38 to 57 s each on one H200."]}